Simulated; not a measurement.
{"fragment": "N2H4", "formula": "H4N2", "face": "Ru(10-11)", "about": "Part of a network of reactions for the thermal atomic layer deposition of Ru on itself. The slab was cut from the crystal at rev-vdW-DF2's lattice (a = 2.711, c = 4.276 Å), and is 6.5 Å thick, with its lowest 50% of atoms held. In rev-vdW-DF2 its surface energy is 10% above that of the lowest face that was tried, (0001). In rev-vdW-DF2's tests of this slab with Cl, CO and an adatom, a finer k-mesh than the energies' moved an energy of adsorption by up to 0.02 eV (1.0%), a wider cell (where the site was the same) by 0.008 eV (0.4%), and more held layers by 0.09 eV (4.8%), where the percentages are of those energies' mean size.", "method": "Plane-wave PAW DFT. rev-vdW-DF2 made the structures and vibrations, from starts that learned potentials proposed, and r²SCAN+rVV10, optB88-vdW and RPBE are single points on those structures. optB88-vdW is close kin to rev-vdW-DF2, so their agreement shows little, and RPBE has no dispersion, so it binds large fragments too weakly. A star marks what is adsorbed. Each fragment is alone in its cell on a clean face, where a film that grows is crowded and rough. Energies are electronic, with no zero-point energy unless they say so. The slab is Ru56, with its lowest 28 atoms held, in a cell of 0.93 nm² by 22.5 Å, with a dipole correction. Its k-mesh is 2×2 shifted for structures and 3×3 for energies, which are extrapolated from a Gaussian smearing of 0.2 eV. Each energy had a search for lower electronic states. rev-vdW-DF2's also tested for a magnet, and the other methods have spin only where it found one. Free molecules and solids were relaxed in rev-vdW-DF2 too, in cells and meshes of their own, and each method has one cutoff for them and the slab. Atoms count as bonded within 1.22 times the sum of their covalent radii plus 0.1 Å, and hollows of different stacking aren't told apart. Wavenumbers are with the slab held still, so by the reduced mass the stretch of a bond to one of its atoms is too low, by up to about half where that atom is much the lighter.", "search": "The learned potential PET-MAD relaxed 40 starts, which were made by docking it at random sites. It then tried 16 changes to the lowest. Another learned potential relaxed 96 more starts. DFT relaxed 5 of the proposed structures.", "known_errors": ["Against 9 binding energies of H, O and small molecules on Ru, Rh and Ir, derived from measurements, the mean absolute error was 0.33 eV (29% of the mean size) in rev-vdW-DF2, 0.49 (43%) in r²SCAN+rVV10, 0.33 (29%) in optB88-vdW and 0.29 (25%) in RPBE. In rev-vdW-DF2, all of them were too strong. RPBE's error is mostly that of NH₃ and two alkanes, which it binds too weakly or not at all. In rev-vdW-DF2, 7 differences between them of over 0.2 eV (0.61 on average) were 25% off, and 100% had the right sign. So rev-vdW-DF2 missed our pass mark (0.2 eV and 25%, with differences under 50% off and 85% right in sign). Trends between faces are barely tested. No measured case had a halogen, a precursor or a large ligand, or was on Mo or a compound.", "A random 75 early fragments were searched again, about three times as hard and from another seed. In rev-vdW-DF2 that found a state over 0.1 eV lower (3% of a mean formation energy) in 6 of them, by at most 0.8 eV. The larger ones among them had had about 50 to 65 starts on PET-MAD, where later ones have 112."], "adsorption_energy_eV": {"reaction": "N2H4(g) → N2H4*", "rev-vdW-DF2": -1.83, "r²SCAN+rVV10": -2.01, "optB88-vdW": -1.8, "RPBE": -0.96, "range": "1.05 eV, 64% of their mean size (0.21 eV without RPBE)", "signs": "agree"}, "formation_energy_eV": {"reaction": "2 NH3(g) → N2H4* + H2(g)", "rev-vdW-DF2": 0.06, "r²SCAN+rVV10": 0.04, "optB88-vdW": 0.09, "RPBE": 1.05, "range": "1.01 eV, 326% of their mean size (0.05 eV without RPBE)", "signs": "agree"}, "desorption": {"about": "Whole, by detailed balance with an ideal gas, assuming that every collision sticks with no barrier, on 15 sites a nm². It may react sooner. The adsorbate's atoms vibrate harmonically on a rigid slab, with imaginary modes and those under 50 cm⁻¹ raised to that, which understates the entropy of what is loosely bound.", "°C": [200, 300, 400], "rev-vdW-DF2_zero_point_change_on_adsorbing_eV": 0.08, "free_energy_of_adsorption_at_10_Pa_eV": {"rev-vdW-DF2": [-0.54, -0.28, -0.02], "r²SCAN+rVV10": [-0.71, -0.45, -0.2], "optB88-vdW": [-0.5, -0.24, 0.01], "RPBE": [0.33, 0.59, 0.85]}, "log10_rate_constant_per_s": {"rev-vdW-DF2": [-1.6, 1.7, 3.9], "r²SCAN+rVV10": [-3.4, 0.1, 2.6], "optB88-vdW": [-1.2, 2.0, 4.2], "RPBE": [7.7, 9.3, 10.4], "range": [11.1, 9.2, 7.8], "range_without_RPBE": [2.2, 1.9, 1.6]}}, "in_rev-vdW-DF2": {"bonded": "N to 1 Ru (×2)", "bonds_to_the_slab_Å": {"N1–Ru(s)": [2.21], "N4–Ru(s)": [2.2]}, "own_bonds_Å": {"N1–H2": 1.03, "N1–H3": 1.03, "N1–N4": 1.46, "N4–H5": 1.03, "N4–H6": 1.03}, "bader_charge_e": 0.17, "bader_charges_e": {"N1": -0.69, "H2": 0.38, "H3": 0.4, "N4": -0.69, "H5": 0.4, "H6": 0.38}, "work_function_eV": {"clean": 5.2, "with_it": 3.66}, "d_band_centre_of_the_bonded_atoms_when_clean_eV": -1.37, "largest_move_of_a_slab_atom_Å": 0.06, "wavenumbers_cm-1": "90 150 172 307 382 490 544 875 1036 1043 1152 1326 1538 1549 3255 3270 3348 3363", "poses_and_their_eV_above_it_on_the_structures_mesh": [["N to 1 Ru (×2)", 0.0], ["N to 1 Ru (×2)", 0.09], ["N to 1 Ru", 0.35]], "structure_Å": "N1 0.00 0.00 2.13; H2 -0.42 -0.53 2.91; H3 1.03 -0.02 2.21; N4 -0.41 1.40 2.15; H5 -1.42 1.43 2.34; H6 0.11 1.94 2.86; Ru(s) -0.30 -0.68 0.05; Ru(s) -0.29 2.05 0.05"}, "run_times": ["a search for a fragment's poses with the learned potential PET-MAD (62 atoms): 149 s on 16 vCPUs (AMD EPYC).", "relaxations with a learned potential, and not DFT (62 atoms): 11 s on one shared H100.", "rev-vdW-DF2 relaxation of a slab, 6 runs (56 to 62 atoms): 27 to 123 s each on 16 vCPUs (AMD EPYC, Intel Xeon).", "rev-vdW-DF2 single point on a slab, with a search for lower electronic states, 3 runs (56 to 62 atoms): 19 to 415 s each on 16 vCPUs (AMD EPYC, Intel Xeon).", "r²SCAN+rVV10 single point on a slab, with a search for lower electronic states, 2 runs (56 to 62 atoms): 134 to 137 s each on 16 vCPUs (AMD EPYC, Intel Xeon).", "optB88-vdW single point on a slab, with a search for lower electronic states, 2 runs (56 to 62 atoms): 42 to 45 s each on 16 vCPUs (AMD EPYC).", "RPBE single point on a slab, with a search for lower electronic states, 2 runs (56 to 62 atoms): 65 to 85 s each on 16 vCPUs (Intel Xeon).", "rev-vdW-DF2 force constants of an adsorbate by finite differences in the DFT code (62 atoms): 346 s on 16 vCPUs (AMD EPYC)."]}